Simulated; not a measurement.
{"formula": "Pr5Co19B6", "space_group": "P6/mmm", "property": "orbital make-up of the electronic states", "method": {"name": "r²SCAN, with Löwdin's projections of the states", "program": "our DFT code", "known_error": "In our tests on 61 crystals, our DFT code and VASP agreed within 0.05 eV on a centre and 1 point on a share nine times in ten, but another choice of orbitals often changes a share by 10 to 60% of itself, and typically moves a centre by 0.1 eV, or by 0.3 for an early metal's d and 0.7 for a metal's p."}, "notes": ["Our DFT code projects the states on free atoms' orbitals, made orthogonal by Löwdin's method, and our own script averages over energy, so counts and shares are approximate.", "A shell's centre is the mean energy of the middle 80% of its filled states, over all its element's atoms, and its marks are the means around their 10% and 90% points. Its count includes its share of the bonds, so a formally empty shell has one too.", "Energies are from the Fermi level, and states are counted down to −12 eV, or −17 for Pr 5d and B 2p. A shell may have gaps between its marks, so its centre is a mean and needn't be a level. Weight in a distant band can pull a mark far out, and the centre too.", "Densities of states are of both spins, and are converged to about 5%, except beside narrow peaks and in dips. Those at the Fermi level are averaged over about 0.1 eV, so beside a steep edge they take in its tail.", "The rest of the states lies in shells that aren't named, such as most elements' outer s, or in no orbital, as between the atoms. Most metals' empty p shells aren't projected on, so their neighbours' counts and shares take in part of that weight.", "The d shell of Pr is wide enough to take in part of the neighbours' states, so its weight in the filled states and at the Fermi level can be too high.", "The remaining notes are on the crystal's structure and ground state.", "Pr is calculated as trivalent, with its 4f electrons held in the core, so their moment and levels are left out. Its PAW file is pslibrary's, regenerated with an added f projector that was set by agreement with VASP.", "r²SCAN puts the magnetic metals Cr, Fe and Co too low in energy beside many of their compounds, so one that has been made can seem unstable, most of all where that element is among its competing phases.", "r²SCAN can give a metal moments that are too large, or that the real one lacks, and can choose the wrong order."], "caution": "The crystal's structure or ground state is in some doubt; see the notes after the results.", "values": {"filled_shells": {"Pr 5d": {"electrons_per_atom": 2.5, "centre_eV": -2.85, "lower_mark_eV": -6.3, "upper_mark_eV": -0.7}, "Co 3d": {"electrons_per_atom": 7.8, "centre_eV": -2.33, "lower_mark_eV": -4.3, "upper_mark_eV": -0.8}, "B 2p": {"electrons_per_atom": 2.6, "centre_eV": -3.88, "lower_mark_eV": -6.2, "upper_mark_eV": -1.3}}, "states_at_the_fermi_level_per_eV_per_atom": 0.54, "mean_states_per_eV_per_atom_in_ranges_from_the_fermi_level": {"−1.5 to 0 eV": 1.09, "−0.3 to 0 eV": 0.6, "0 to 0.3 eV": 0.67, "0 to 1.5 eV": 0.75}, "shares_at_the_fermi_level_percent": {"Co 3d": 75, "Pr 5d": 9, "B 2p": 6, "the rest": 10}, "states_at_the_fermi_level_per_eV_per_atom_of_its_element": {"Pr 5d": 0.29, "Co 3d": 0.63, "B 2p": 0.16}}, "structure": {"cell": {"a": 5.147, "c": 16.466}, "sites": [["Pr", "1a", 0, 0, 0], ["Pr", "2e", 0, 0, 0.2042], ["Pr", "2e", 0, 0, 0.4084], ["Co", "3g", 0.5, 0, 0.5], ["Co", "4h", "1/3", "2/3", 0.2054], ["Co", "6i", 0.5, 0, 0.0871], ["Co", "6i", 0.5, 0, 0.3241], ["B", "2c", "1/3", "2/3", 0], ["B", "4h", "1/3", "2/3", 0.4127]], "relaxed_in": "r²SCAN", "starting_structure": "a calculated one from the Materials Project"}, "ground_state": {"method": "r²SCAN", "program": "our DFT code", "energy_above_hull_meV_per_atom": 90, "magnetic_order_without_4f_moments": "ferromagnetic", "kind_of_order_is_decided_in_this_method": false}, "notes_on_the_results": {"notes": ["Within 1.5 eV of the Fermi level the density of states, per eV and atom and averaged over about 0.1 eV, is highest (1.62) at −1.40 eV. Within 1.5 eV of the Fermi level it is lowest (0.51) at −0.05 eV.", "The remaining notes are on the crystal's structure and ground state.", "The magnetic order is undecided, since no other order was obtained on this structure.", "A distortion to a lower symmetry strains the crystal by up to 0.3% and shifts atoms by up to 0.02 Å, which is averaged out in the structure that is given."]}, "run_times": {"this_property": ["Our DFT code, r²SCAN single point with density of states, with its SCF unconverged (30 atoms, 192 k-points, 900-point k-mesh for the density of states, spin-polarised): 16 min on 16 vCPUs (Intel Xeon).", "Our DFT code, r²SCAN single point with density of states (30 atoms, 192 k-points, 900-point k-mesh for the density of states, spin-polarised): 30 min on 32 vCPUs (Intel Xeon).", "Together these used 20 vCPU-hours."]}}